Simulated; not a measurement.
{"formula": "Ag2F3", "space_group": "R-3c", "property": "band gap", "method": {"name": "HSE06, without phonons or spin–orbit coupling", "program": "dft", "known_error": "In our tests HSE06 and r²SCAN disagreed on which magnets are half-metals, as on Co₂MnSi and Co₂FeSi, and we have no test of one spin's gap against measurement."}, "notes": ["HSE06 exaggerates a metal's splitting of the spins, and can make a half-metal of one that really has no such gap, or no moments.", "The calculation keeps the crystal's symmetry, so it could miss a gap that needs orbitals or charges to order, or atoms to pair.", "The remaining notes are on the crystal's structure and ground state.", "Without a U, r²SCAN can turn an insulating oxide or halide with moments into a metal.", "r²SCAN can give a metal moments that are too large, or that the real one lacks, and can choose the wrong order."], "caution": "The crystal's structure or ground state is in some doubt; see the notes after the results.", "structure": {"cell": {"a": 5.686, "c": 16.345}, "sites": [["Ag", "12c", 0, 0, 0.1539], ["F", "18e", 0.3096, 0, 0.25]], "relaxed_in": "r²SCAN", "starting_structure": "a calculated one from the Materials Project"}, "values": {"band_gap_eV": 0.0, "gap_of_one_spin_eV": 3.54, "sizes_of_the_largest_moments_within_atomic_spheres_μB": {"Ag": 0.32, "F": 0.13}}, "ground_state": {"method": "r²SCAN", "program": "dft", "energy_above_hull_meV_per_atom": 54, "band_gap_eV": 0.0, "magnetic_order": "ferromagnetic"}, "notes_on_the_results": {"notes": ["It is a half-metal in HSE06: the majority spin has a gap of 3.54 eV, with the Fermi level about 0.8 eV above the gap's lower edge.", "In r²SCAN it is a half-metal too.", "The remaining notes are on the crystal's structure and ground state.", "The Ag ions lie on a symmetry axis and, by a rough count from the net moment, may have their d level partly filled, and no run started from a Jahn–Teller distortion that alternates from ion to ion. So r²SCAN could have missed a gap that needs such a distortion, or an order of the orbitals or charges."]}, "run_times": {"this_property": ["HSE06 single point with band energies, 2 runs (10 atoms, 100 k-points, bands at 8 k-points, spin-polarised): 47 to 61 s each on 16 vCPUs (AMD EPYC).", "PBEsol+U single point, 6 runs (10 atoms, 16 k-points, spin-polarised): 5 to 8 s each on 4 vCPUs (AMD EPYC), summing to 42 s.", "PBEsol+U search for the lowest filling of the orbitals (10 atoms, 16 k-points, spin-polarised, light settings): 9 s on 4 vCPUs (AMD EPYC).", "Together these used 32 vCPU-minutes."]}}